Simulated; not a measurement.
{"formula": "MgFe2Pt9", "space_group": "P4/mmm", "property": "magnetic ground state among collinear orders", "method": {"name": "r²SCAN", "program": "dft", "known_error": "On metals of V to Ni other than oxides and halides in our tests, it told rightly whether a magnet has a net moment or is an antiferromagnet in 82 of 96, made strong magnets' net moments 14% too large on average, and gave moments to 13 of 22 that have no magnetic order. Its competing phases and elements may have used any of our builds. Put on one zero, their energies agreed within 0.13 meV per atom in nine of ten, but about one magnetic run in fifty ended in another state."}, "notes": ["The moments are spins alone, and a site's is that within a sphere whose radius is about 0.4 of its atom's shortest bond.", "A label such as Pt1 counts that element's sites, in the structure's order.", "The values with spin–orbit coupling rest on a further run, with no atom moved and the spins started along c. All the others leave it out.", "Plain r²SCAN's moments in the antiferromagnetic metals that we tested were about right where the measured ones are large, but 1 to 2 μB too high where those are about 2 μB or less. Plain r²SCAN also gives moments, small or large, to many metals that have no magnetic order."], "caution": "Some of these results are doubtful; see the notes after them.", "structure": {"cell": {"a": 3.906, "c": 11.656}, "sites": [["Mg", "1a", 0, 0, 0], ["Fe", "2g", 0, 0, 0.3342], ["Pt", "1c", 0.5, 0.5, 0], ["Pt", "2e", 0, 0.5, 0.5], ["Pt", "2h", 0.5, 0.5, 0.3352], ["Pt", "4i", 0, 0.5, 0.1717]], "relaxed_in": "r²SCAN", "starting_structure": "a calculated one from the Alexandria database"}, "values": {"magnetic_order": "antiferromagnetic", "kind_of_order_is_decided_in_this_method": false, "net_moment_μB_per_formula_unit": 0.0, "site_moments_μB": {"Fe": [3.59, -3.59], "Pt1": [0.17, -0.17], "Pt3": [0.23, -0.23], "Pt4": [0.25, -0.25]}, "with_spin_orbit": {"sizes_of_spin_moments_μB": {"Fe": 3.57, "Pt": {"from": 0.0, "to": 0.24}}}, "without_it_on_the_same_k_points": {"sizes_of_spin_moments_μB": {"Fe": 3.59, "Pt": {"from": 0.0, "to": 0.26}}}, "list_of_orders": [{"order": "parallel spins", "energy_meV_per_magnetic_atom": 0}, {"order": "the ground state's order (spins opposed in none of the Fe–Fe pairs at 3.90 Å, all at 3.93 Å and none at 7.76 Å)", "energy_meV_per_magnetic_atom": 3.6}, {"order": "spins opposed in all of the Fe–Fe pairs at 3.90 Å, none at 3.93 Å and none at 7.76 Å", "energy_meV_per_magnetic_atom": 15.6}, {"order": "spins opposed in half of the Fe–Fe pairs at 3.90 Å, none at 3.93 Å and none at 7.76 Å", "energy_meV_per_magnetic_atom": 15.7}]}, "ground_state": {"method": "r²SCAN", "program": "dft", "energy_above_hull_meV_per_atom": 0}, "notes_on_the_results": {"notes": ["By their coarse meshes of k-points, the list's energies can be several meV off.", "The magnetic order is undecided, since the lowest states are too close to rank with confidence. One of them has a net moment of 9.6 μB per formula unit, and the values are for another. Spins are opposed in all of the Fe–Fe pairs at 3.86 Å and in none at 3.91 Å. The spins form (001) layers 3.9 to 7.8 Å apart, two up and two down.", "This is the lowest state found from 15 collinear starts. The list's distances and energies, per Fe, are from rougher runs with fewer k-points, on the structure relaxed from parallel spins. With the two compared states relaxed and with the full k-points, this state lies 3.5 meV per Fe below parallel spins. The list leaves out further states, from +16.0 up."]}}